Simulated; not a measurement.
{"formula": "CsNpPuO6", "space_group": "C2/m", "property": "effective masses", "method": {"name": "r²SCAN without spin–orbit coupling or phonons, as the bare bands' conductivity masses, averaged over each edge's carriers at 300 K", "program": "The DFT code and BoltzTraP2 26.3.1"}, "notes": ["A carrier's mass is the harmonic mean over directions.", "The distance to the next band is the least at one k-point, among the states within 0.1 eV of the edge.", "A density-of-states mass is that of one band with both spins which would hold as many carriers.", "The moments are held in their order, which a real crystal may have lost at 300 K. Another order, even of nearly the same energy, can halve or double a heavy mass.", "In reality an actinide's 5f bands are much changed by spin–orbit coupling and by correlation, which are left out, so the figures for any edge that is made of them are only a rough guide.", "Coordinates of k are in the reciprocal axes of the conventional cell.", "The remaining notes are on the crystal's structure and ground state.", "A partly filled 5f shell has several states in r²SCAN, and a calculation can end in one that is up to 0.1 eV per atom above the lowest, with another gap and another ranking of the magnetic orders. An order of the 5f electrons can distort a crystal far more here than it really does: in our tests it strained a cubic one by 3.5%.", "The ground state's moments on neptunium and plutonium are the spins alone, without the orbital moments that spin–orbit coupling brings. The real moments on neptunium and plutonium, and their order, may be quite different, or they may vanish.", "r²SCAN puts the filled 5f levels of neptunium and plutonium too high and the empty ones too low, so the real gap may be much wider than r²SCAN's, as it was by 1.5 to 2 eV in our tests of three dioxides.", "r²SCAN can choose the wrong magnetic order, or give one to a crystal that really has none."], "caution": "Some of these results are doubtful; see the notes after them.", "structure": {"cell": {"a": 13.61, "b": 7.783, "c": 7.929, "beta": 125.38}, "sites": [["Cs", "4i", 0.3775, 0, 0.6382], ["Np", "2a", 0, 0, 0], ["Np", "2c", 0, 0, 0.5], ["Pu", "4e", 0.25, 0.25, 0], ["O", "4i", 0.0631, 0, 0.2941], ["O", "4i", 0.3188, 0, 0.0687], ["O", "8j", 0.1201, 0.1812, 0.6692], ["O", "8j", 0.1255, 0.1934, 0.0638]], "relaxed_in": "r²SCAN", "starting_structure": "a calculated one from the Alexandria database"}, "values": {"electron_mass_mₑ": 3.1, "electron_masses_by_direction_mₑ": {"at 3° from a": 2.2, "along b": 2.5, "at 3° from the normal to the ab plane": 9.3}, "electron_density_of_states_mass_mₑ": 1.9, "effective_density_of_conduction_states_at_300_K_per_cm3": 6.8e+19, "conduction_bottom_at": "Γ", "distance_to_the_next_conduction_band_of_its_spin_eV": 0.02, "distance_to_the_conduction_bottom_of_the_other_spin_eV": 0.67, "hole_mass_mₑ": 5.4, "hole_masses_by_direction_mₑ": {"at 2° from a": 3.8, "along b": 5.0, "at 2° from the normal to the ab plane": 12}, "hole_density_of_states_mass_mₑ": 4.5, "effective_density_of_valence_states_at_300_K_per_cm3": 2.4e+20, "valence_top_at": "zone-boundary point k = (1, 0, 0)", "distance_to_the_next_valence_band_of_its_spin_eV": 0.0, "distance_to_the_valence_top_of_the_other_spin_eV": 0.17}, "ground_state": {"method": "r²SCAN", "program": "dft", "energy_above_hull_meV_per_atom": 39, "magnetic_order": "ferrimagnetic", "kind_of_order_is_decided_in_this_method": false}, "notes_on_the_results": {"notes": ["The gap of these bands, 1.02 eV, is well under HSE06's, 2.35, so their edges may be other states than the real ones, or have other shapes.", "The remaining notes are on the crystal's structure and ground state.", "The crystal's relaxation began in space group Imma with 18 atoms in the primitive cell, and didn't keep that symmetry.", "The magnetic order is undecided, since the runs disagree on how the lowest states rank."], "on_the_method": {"known_error": "We have no test on magnets or on bands as narrow as its electrons' and holes', whose masses depend strongly on the functional, and whose real carriers often hop as small polarons."}}, "run_times": {"this_property": ["r²SCAN single point with band energies, 5 runs (18 atoms, 5×5×5 k-mesh, spin-polarised): from 2.3 min (bands at 50 k-points) to 5.3 min (bands at 285 k-points) on 16 vCPUs (Intel Xeon), summing to 18 min.", "BoltzTraP2, band interpolation and Boltzmann transport (18 atoms, 12 bands, 402 irreducible k-points): 11 s on 4 vCPUs (AMD EPYC).", "Together these used 4.9 vCPU-hours."]}}